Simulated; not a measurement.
{"property": "how strain changes a hop's barrier", "host": "4H-SiC", "formula": "SiC", "defect": "an interstitial Au", "symbol": "Au_i", "method": "Plane-wave PAW DFT, in a supercell of 160 sites with one k-point away from Γ, Gaussian smearing of 0.01 eV and no symmetry, at 0 K and without vibrations, dispersion or spin–orbit coupling. The starts are the lowest form and the highest saddle of the lowest path for long-range travel that a search with elastic bands had found in r²SCAN, without strain and with an older build. r²SCAN relaxed the atoms to 0.005 eV/Å without strain, and to 0.01 at each strain of the series. The saddle, to twice those forces, came from a minimum-mode search that tested its curvature and order once but not its ends, and was mostly followed by relaxations across that mode and our own Newton steps along it. HSE06 and PBEsol each moved the atoms again, without strain. Each method has its own lattice and elastic constants, and its cutoff's middle is 450 eV in r²SCAN, 390 eV in HSE06 and 390 eV in PBEsol. Each relaxed cell was searched for lower electronic states. A strained one starts from the unstrained structure and magnetic order, so another form may come lower under strain. Dipoles come from the stress less the perfect supercell's, averaged over the defect's own symmetry. Charged formation energies have Kumagai and Oba's correction, with r²SCAN's static permittivity and its slope in the strain. Their dipoles take the band edge's own slope, in place of the program's estimated offset. A barrier is a plain difference of energies.", "known_error": "This kind missed its check against measurements. The main methods missed five measured migration volumes, all small, by 93% of their mean size on average. Only one was in a host with a gap, germanium, where r²SCAN has the right sign but over twice the size. No saddle's anisotropy was checked. A migration volume can depend on the supercell's size, mostly in oxides and Ge. In r²SCAN a larger supercell changed 13 of 77 migration volumes by over 10% and 0.5 Å³, with a median of 19% among those. Ten of them were among the 32 in oxides, and two among the five in Ge.", "definitions": "Strain and stress are positive in tension. The conventional cell's a lies along x and its b in the plane of x and y, and tensors are listed as xx, yy, zz, yz, xz and xy. The elastic dipole is minus the formation energy's slope in the strain, with the atoms' chemical potentials fixed. The relaxation volume is that energy's slope in the pressure, where 1 Å³ is 6.24 meV/GPa. It's the crystal's change of volume at a fixed number of sites. An atom's listed neighbours are only its nearest, and may leave out bonds that are over about a tenth longer. A charged defect's values depend on where its electrons go, and have the Fermi level tied to the valence band's top unless they name the conduction band. Where a strain splits either edge, dipoles and slopes take its mean. The barrier is the saddle's energy over the lowest form's, which needn't lie beside it, and leaves out the defect's formation. The migration dipole is the saddle's less the mean over the lowest form's orientations, and a positive migration volume means that pressure raises the barrier. Under biaxial strain the crystal is a film on the named plane with a free face, and under uniaxial stress a bar along the named direction with free sides, both by linear elasticity. Slopes are for the printed orientation under each equivalent plane or direction. The series takes at each sign the one that lowers the energy most, as if the defect could turn, and does so for the form and the saddle separately, so it gives the easiest copy of this hop, which needn't be enough for long-range travel. The barrier's slopes hold only while a strain splits the lowest form's orientations by less than kT.", "notes": ["In its lowest form the added Au has taken a site of Si, and the atom between the sites is the Si that it ousted.", "Another saddle on the path lay within 0.15 eV of this one, and could become the highest under strain.", "Another form lay within 0.15 eV of the lowest, and could fall below it under strain.", "This charge needn't be the stable one at a given Fermi level.", "Without strain, one such path runs only within one plane, or any equivalent one, and the search found none as low that spreads further.", "In r²SCAN the search for lower electronic states lowered the saddle by 0.07 eV, and the values are for that lower state.", "The series has no value for the saddle at any strain, since its run didn't start in the same electronic state."], "host_crystal": {"space_group": "P6_3mc", "a_b_c_Å": {"r²SCAN": [3.078, 3.078, 10.077], "HSE06": [3.073, 3.073, 10.056], "PBEsol": [3.078, 3.078, 10.075]}, "volume_per_atom_Å3": {"r²SCAN": 10.33, "HSE06": 10.28, "PBEsol": 10.33}, "bulk_modulus_GPa": {"r²SCAN": 227, "HSE06": 233, "PBEsol": 222}, "elastic_constants_in_r²SCAN_GPa": {"C11": 524, "C12": 108, "C13": 51, "C33": 573, "C44": 172, "C66": 208}, "band_gap_eV": {"r²SCAN": 2.61, "HSE06": 3.15, "PBEsol": 2.12}, "gap_under_pressure_meV_per_GPa": {"r²SCAN": 2.2, "HSE06": 2.4, "PBEsol": 1.1}}, "lowest_form": {"charge": -1, "net_spin_μB": 0, "structure_in_r²SCAN": {"point_group_within_0.1_Å": "m", "in_words": "One Au has 2 C at 2.05 to 2.06 Å and 1 Si at 2.26 Å, and lies 0.43 Å from a site of Si, which in the perfect crystal has 4 neighbours at a mean 1.89 Å. One Si lies between the sites, with 3 C at 1.86 to 1.99 Å, 1 Au at 2.26 Å and 4 Si at 2.33 to 2.37 Å. The host's other largest moves are C by 0.41 Å, C by 0.35 Å, C by 0.33 Å and C by 0.32 Å.", "nearest_atoms_Å": ["Si -0.81 0.46 -0.64", "Au 0.81 -0.46 0.64", "C -1.31 -1.30 -0.38", "C 0.48 1.77 -0.38", "C -2.50 1.44 -0.25", "C 0.50 -0.29 2.66", "C 2.34 -1.34 -0.42", "Si -1.07 -1.19 -2.27", "Si 0.50 1.52 -2.27", "Si -1.00 2.56 0.44", "Si -2.73 -0.41 0.43"]}, "Bader_charges_and_volumes_in_r²SCAN": "Au -0.23 e and 17.9 Å³; Si +1.78 e and 6.6 Å³; the perfect host's C -2.89 e and 16.4 Å³; the perfect host's Si +2.89 e and 4.2 Å³", "elastic_dipole_eV": {"r²SCAN": [24.8, 24.8, 41.5, 0.5, -0.9, 0.0], "HSE06": [24.9, 25.0, 41.3, 0.4, -0.6, 0.0], "PBEsol": [23.2, 23.5, 38.8, 0.3, -0.5, 0.2]}, "relaxation_volume_Å3": {"r²SCAN": 21.5, "HSE06": 21.0, "PBEsol": 20.6}, "relaxation_volume_with_the_Fermi_level_at_the_conduction_band_Å3": {"r²SCAN": 21.1, "HSE06": 20.6, "PBEsol": 20.4}}, "saddle": {"charge": -1, "net_spin_μB": 0, "structure_in_r²SCAN": {"point_group_within_0.1_Å": "1", "in_words": "One Au lies between the sites, with 2 C at 1.99 to 2.00 Å, 1 Si at 2.13 Å, 2 Si at 2.38 to 2.48 Å and 1 Si at 2.67 Å. One Si lies between the sites, with 2 C at 1.79 to 1.82 Å and 1 Au at 2.13 Å. A site of Si, which in the perfect crystal has 4 neighbours at a mean 1.89 Å, is empty, with 4 C at 2.22 to 2.38 Å from its middle. The host's other largest moves are C by 0.50 Å, C by 0.49 Å, C by 0.37 Å and C by 0.34 Å.", "nearest_atoms_Å": ["Si -0.81 -0.37 -0.59", "Au 0.83 0.31 0.59", "C -1.85 1.08 -0.79", "C -0.06 -2.02 -0.79", "C 1.93 1.16 -0.84", "C -0.03 0.05 2.38", "Si 1.57 1.00 2.74", "Si 3.21 0.09 -0.07", "Si 1.61 2.78 -0.03"]}, "Bader_charges_and_volumes_in_r²SCAN": "Au -0.46 e and 17.3 Å³; Si +2.01 e and 7.6 Å³", "elastic_dipole_eV": {"r²SCAN": [37.7, 24.2, 46.1, 1.8, 2.6, 8.4], "HSE06": [38.0, 23.4, 46.6, 1.8, 2.8, 8.4], "PBEsol": [36.6, 20.1, 44.1, 2.2, 2.7, 8.4]}, "relaxation_volume_Å3": {"r²SCAN": 25.5, "HSE06": 24.9, "PBEsol": 24.3}, "relaxation_volume_with_the_Fermi_level_at_the_conduction_band_Å3": {"r²SCAN": 25.1, "HSE06": 24.5, "PBEsol": 24.1}}, "hop": {"largest_moves_between_its_ends": "Si by (-0.7, -0.5, 1.1) Å", "barrier_eV": {"r²SCAN": 1.53, "HSE06": 1.73, "PBEsol": 1.53}, "migration_dipole_eV": {"r²SCAN": [12.9, -0.6, 4.6, 1.8, 2.6, 8.4], "HSE06": [13.1, -1.5, 5.4, 1.8, 2.8, 8.4], "PBEsol": [13.2, -3.2, 5.4, 2.2, 2.7, 8.4]}, "migration_volume_Å3": {"r²SCAN": 4.0, "HSE06": 3.9, "PBEsol": 3.7}, "slopes_of_the_barrier": {"meV_per_%_of_biaxial_strain": {"(0 0 1)": {"r²SCAN": -115, "HSE06": -105, "PBEsol": -88}}, "meV_per_%_of_strain_under_uniaxial_stress": {"[1 0 0]": {"r²SCAN": -127, "HSE06": -130, "PBEsol": -135}, "[1 1 0]": {"r²SCAN": -93, "HSE06": -85, "PBEsol": -73}, "[0 1 0]": {"r²SCAN": 82, "HSE06": 91, "PBEsol": 104}}}, "classical_rates_with_an_assumed_prefactor_of_1e13_per_s": {"at_400_°C": {"log10_of_hops_per_s": {"r²SCAN": 1.5, "HSE06": 0.1, "PBEsol": 1.5}, "factor_at_1_GPa_of_pressure": {"r²SCAN": 0.65, "HSE06": 0.66, "PBEsol": 0.67}, "range_of_the_methods_in_decades": 1.5}, "at_1000_°C": {"log10_of_hops_per_s": {"r²SCAN": 6.9, "HSE06": 6.2, "PBEsol": 6.9}, "factor_at_1_GPa_of_pressure": {"r²SCAN": 0.8, "HSE06": 0.8, "PBEsol": 0.81}, "range_of_the_methods_in_decades": 0.8}}}, "agreement_of_the_methods": "Each of the defect's volumes and slopes has 3 methods. Of the 9 that aren't close to zero, they agree on every sign, and their range is a median 6% of the largest size.", "series_in_r²SCAN": {"hydrostatic_pressure": {"volume_change_%": [-1.5, 0.0, 1.5], "pressure_GPa": [3.51, 0.0, -3.3], "lowest_form": {"mean_distance_from_Au_to_its_2_nearest_C_Å": [2.049, 2.055, 2.061]}, "saddle": {"mean_distance_from_Au_to_its_2_nearest_C_Å": [null, 1.997, null]}, "barrier_eV": [null, 1.53, null]}, "biaxial_strain_on_(0 0 1)": {"strain_%": [-2.0, -1.0, 0.0, 1.0, 2.0], "stress_GPa": [-13.58, -6.51, 0.0, 5.98, 11.45], "volume_change_per_unit_strain": 1.82, "lowest_form": {"mean_distance_from_Au_to_its_2_nearest_C_Å": [2.044, 2.049, 2.055, 2.06, 2.065]}, "saddle": {"mean_distance_from_Au_to_its_2_nearest_C_Å": [null, null, 1.997, null, null]}, "barrier_eV": [null, null, 1.53, null, null]}, "uniaxial_stress_along_[1 0 0]_unless_another_is_named": {"strain_%": [-1.0, 0.0, 1.0], "stress_GPa": [-5.12, 0.0, 4.86], "volume_change_per_unit_strain": 0.73, "lowest_form": {"mean_distance_from_Au_to_its_2_nearest_C_Å": [2.052, 2.055, 2.058]}, "saddle": {"mean_distance_from_Au_to_its_2_nearest_C_Å": [null, 1.997, null]}, "barrier_eV": [null, 1.53, null]}}, "run_times": ["r²SCAN relaxation and search for lower states of the perfect supercell, in the DFT code (160 atoms): 68 s on 8 vCPUs (AMD EPYC).", "r²SCAN relaxation and search for lower states, in the DFT code (161 atoms): 88 s on 8 vCPUs (AMD EPYC).", "r²SCAN relaxations and searches for lower states under strain of the perfect supercell, in the DFT code, 4 runs (160 atoms): 83 to 167 s each on 8 vCPUs (AMD EPYC).", "r²SCAN relaxations and searches for lower states under strain, in the DFT code (161 atoms): 1,721 s on 8 vCPUs (Intel Xeon).", "r²SCAN saddle search and search for lower states, in the DFT code (161 atoms): 1,512 s on 8 vCPUs (AMD EPYC).", "r²SCAN saddle searches and searches for lower states under strain, in the DFT code (161 atoms): 15,077 s on 8 vCPUs (Intel Xeon).", "HSE06 relaxation and search for lower states of the perfect supercell, in the DFT code (160 atoms): 23 s on one H100.", "HSE06 relaxation and search for lower states, in the DFT code (161 atoms): 869 s on 8 vCPUs (Intel Xeon).", "HSE06 saddle search and search for lower states, in the DFT code (161 atoms): 8,737 s on 8 vCPUs (Intel Xeon).", "PBEsol relaxation and search for lower states of the perfect supercell, in the DFT code (160 atoms): 33 s on 8 vCPUs (AMD EPYC).", "PBEsol relaxation and search for lower states, in the DFT code (161 atoms): 63 s on 8 vCPUs (Intel Xeon).", "PBEsol saddle search and search for lower states, in the DFT code (161 atoms): 357 s on 8 vCPUs (Intel Xeon)."]}